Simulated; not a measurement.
{"formula": "FeNiB", "space_group": "Ima2", "property": "magnetic ground state among collinear orders", "method": {"name": "r²SCAN", "program": "dft", "known_error": "On metals of V to Ni other than oxides and halides in our tests, it told rightly whether a magnet has a net moment or is an antiferromagnet in 82 of 96, made strong magnets' net moments 14% too large on average, and gave moments to 13 of 22 that have no magnetic order. Its competing phases and elements may have used any of our builds. Put on one zero, their energies agreed within 0.13 meV per atom in nine of ten, but about one magnetic run in fifty ended in another state."}, "notes": ["The moments are spins alone, and a site's is that within a sphere whose radius is about 0.4 of its atom's shortest bond.", "Moments that are too large can reverse the polarisation's sign, as they do in iron.", "r²SCAN puts the magnetic metals Cr, Fe and Co too low in energy beside many of their compounds, so one that has been made can seem unstable, most of all where that element is among its competing phases.", "In our tests r²SCAN made most magnetic metals' net moments too large, a few by over half. A weak moment can be several times too large, and even a large one may not be real."], "caution": "Some of these results are doubtful; see the notes after them.", "structure": {"cell": {"a": 4.174, "b": 5.073, "c": 5.039}, "sites": [["Fe", "4b", 0.25, 0.162, 0], ["Ni", "4b", 0.25, 0.6597, 0.1627], ["B", "4a", 0, 0, 0.3345]], "relaxed_in": "r²SCAN", "starting_structure": "a calculated one from the Open Quantum Materials Database"}, "values": {"magnetic_order": "ferromagnetic", "kind_of_order_is_decided_in_this_method": true, "net_moment_μB_per_formula_unit": 2.78, "magnetisation_T": 1.21, "site_moments_μB": {"Fe": 2.48, "Ni": 0.44, "B": -0.1}, "spin_polarisation_at_fermi_level_percent": -56, "list_of_orders": [{"order": "parallel spins", "energy_meV_per_magnetic_atom": 0}, {"order": "spins opposed in 1/4 of the Fe–Fe pairs at 2.66 Å, none at 4.01 Å and half at 4.88 Å", "energy_meV_per_magnetic_atom": 60}, {"order": "spins opposed in 1/4 of the Fe–Fe pairs at 2.66 Å, all at 4.01 Å and half at 4.88 Å", "energy_meV_per_magnetic_atom": 66}, {"order": "spins opposed in 1/4 of the Fe–Fe pairs at 2.66 Å, half at 4.01 Å and all at 4.88 Å", "energy_meV_per_magnetic_atom": 86}, {"order": "spins opposed in all of the Fe–Fe pairs at 2.66 Å, all at 4.01 Å and all at 4.88 Å", "energy_meV_per_magnetic_atom": 229}]}, "ground_state": {"method": "r²SCAN", "program": "dft", "energy_above_hull_meV_per_atom": 51}, "notes_on_the_results": {"notes": ["By their coarse meshes of k-points, the list's energies can be several meV off.", "The polarisation is averaged over about 0.1 eV, and is negative since it favours the minority spin.", "This is the lowest state found from 13 collinear starts. The list's distances and energies, per Fe, are from rougher runs with fewer k-points, on the structure relaxed from parallel spins. With the two compared states relaxed and with the full k-points, the best other state (spins opposed in 1/4 of the pairs at 2.66 Å, all at 4.01 Å and half at 4.88 Å) lies 33 meV per Fe higher. The list leaves out further states, from +112 up."]}}